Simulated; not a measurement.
{"material": "Nb on BP(001)", "family": "semiconductors under one contact", "design": {"semiconductor": "BP", "face": "(001)", "contact": "Nb"}, "name": "Nb on BP(001)", "semiconductor": "BP", "semiconductor_face": "(001)", "contact": "Nb", "contact_structure": "bcc", "contact_space_group": "Im-3m", "spin": "none, so any magnetic order is left out", "terminating_element": null, "segregated_element": null, "method": "Periodic cells of alternating semiconductor and contact, each with two interfaces and its own orientation of the contact, which takes the strain. The learned potential PET-MAD chose each cell's endings and arrangement. Our DFT code then relaxed all but the semiconductor's middle in r²SCAN (PAW, 480 eV). A barrier joins r²SCAN's Fermi level to the bulk's HSE06 band edges through the electrostatic potential in that middle, with spin–orbit coupling in the valence edge. It and the interface energy are means of the cell's two interfaces. The interface energy is against the bulk semiconductor and the strained contact, whose strain energy is the learned potential's, at the chemical potentials given, which are in the middle of any range that is left free, and against the pure element for any added atoms. That with no reservoir has each cell at the potentials that favour it least, of those that the two crystals allow. A relaxation has settled once its forces are under 0.12 eV/Å and the next step promises under 0.03 eV, or once they are under 0.35 eV/Å and two steps have gained under 0.03 eV.", "check_against_measurements": {"summary": "The calculated electron barriers were compared with 84 published values, for cleanly laid metals and a few silicides on 16 semiconductors, and their difference between two semiconductors under one contact was 0.42 eV off (root mean square), or 0.38 eV without two partly finished cases. Diamond, SiC, GaN and ZnO were then set aside, as their barriers had been 0.6 to 1.2 eV off in separate checks of changing the contact, and on the other eleven it was 0.30 eV off, against 0.58 eV for predicting none, with barriers that were 0.16 eV too low on average, and nearly 0.4 eV on ZnS, ZnTe and CdTe. The difference between two contacts on one III–V crystal was worse than predicting none, and so was that between two nitrides or other such compounds on Si or Ge. On Ge, counting a later comparison, six of the seven contacts that were calculated under 0.35 eV measure 0.49 to 0.60. The ordered alloys, InAs, GaSb, AlSb, AlP, BP, BAs, BeTe, CdSe, the polar faces of CdS, compound contacts on any of these but Si and Ge, hole barriers, interface energies and the effect of changing the face are unchecked.", "properties": {"electron barrier": {"bar": "missed, with an error in a change of 0.42 eV, against a bar of 0.40 and 1.50 for predicting no change, once two partly finished cases are counted", "least_change_taken_as_resolved": "0.45 eV"}}, "failed": {"a barrier's change between two contacts on one III–V crystal": "an error in a change of 0.22 eV, against a bar of 0.40 and 0.17 for predicting no change", "a barrier's change between two nitrides or other such compounds on Si or Ge": "an error in a change of 0.36 eV, against a bar of 0.40 and 0.26 for predicting no change"}}, "notes": ["every interface is clean and at 0 K; the search lets the outer 3 to 4 Å of each crystal mix, which for a reactive metal can take up most or all of the contact, as that may be only 11 Å thick", "the search is short and can miss the lowest arrangement, and the barriers have no image lowering or band bending", "the k-mesh is shifted to leave out the zone's centre, so states at a band's very edge aren't sampled; a negative barrier means that the Fermi level lies in the band, and its size is rough", "VASP supplied the band edges' small steps from the k-mesh to the true extrema, and the spin–orbit shift"], "caution": "Some of these results are doubtful; see the notes after them.", "electron_barrier_eV": 0.73, "hole_barrier_eV": 1.21, "hse06_band_gap_eV": 1.95, "interface_energy_J_per_m2": 0.34, "interface_energy_with_no_reservoir_J_per_m2": 0.76, "values_are": "means over the cells", "cells_without_a_result": 0, "barrier_standard_error_eV": 0.37, "barrier_standard_error_is": "from these cells' scatter", "chemical_potentials_against_the_elements_eV": {"B": -0.48, "P": -0.48, "Nb": 0.0}, "cells": [{"contact_face": "(100)", "contact_strains_percent": [-3.0, -3.0], "area_angstrom2": 41.1, "formula": "B36Nb32P40", "electron_barrier_eV": 0.36, "hole_barrier_eV": 1.59, "interface_energy_J_per_m2": 0.34, "k_mesh": [4, 4, 1], "largest_force_eV_per_angstrom": 0.074, "relaxation_settled": true, "thickest_mixed_layer_angstrom": 0.0, "contact_atoms": 32, "contact_atoms_over_3.6_angstrom_from_the_semiconductors": 16, "structure_from_the_learned_potential": {"lattice_angstrom": [[6.409, 0.0, 0.0], [0.0, 6.409, 0.0], [0.03, -3.171, 34.749]], "species": ["Nb", "Nb", "Nb", "Nb", "Nb", "Nb", "Nb", "Nb", "P", "P", "P", "P", "B", "B", "B", "B", "P", "P", "P", "P", "B", "B", "B", "B", "P", "P", "P", "P", "B", "B", "B", "B", "P", "P", "P", "P", "B", "B", "B", "B", "P", "P", "P", "P", "B", "B", "B", "B", "P", "P", "P", "P", "B", "B", "B", "B", "P", "P", "P", "P", "B", "B", "B", "B", "P", "P", "P", "P", "B", "B", "B", "B", "P", "P", "P", "P", "B", "B", "B", "B", "P", "P", "P", "P", "Nb", "Nb", "Nb", "Nb", "Nb", "Nb", "Nb", "Nb", "Nb", "Nb", "Nb", "Nb", "Nb", "Nb", "Nb", "Nb", "Nb", "Nb", "Nb", "Nb", "Nb", "Nb", "Nb", "Nb"], "cartesian_positions_angstrom": [[1.597, 6.385, -13.117], [4.801, 6.385, -13.117], [1.597, 3.18, -13.117], [4.801, 3.18, -13.117], [3.2, 4.782, -11.383], [6.405, 4.782, -11.383], [3.2, 1.578, -11.383], [6.405, 1.578, -11.382], [1.6, 6.39, -10.282], [4.805, 6.39, -10.282], [1.6, 3.185, -10.282], [4.805, 3.185, -10.282], [0.001, 3.205, -9.071], [0.001, 6.409, -9.071], [3.206, 6.409, -9.071], [3.206, 3.204, -9.071], [6.412, 4.807, -7.928], [3.206, 1.602, -7.928], [0.002, 1.602, -7.928], [3.206, 4.807, -7.928], [4.808, 1.604, -6.802], [1.603, 1.603, -6.801], [4.809, 4.808, -6.802], [1.604, 4.808, -6.801], [1.604, 0.0, -5.666], [1.604, 3.206, -5.666], [4.808, 0.0, -5.667], [4.808, 3.206, -5.667], [3.206, 3.205, -4.534], [3.206, 0.001, -4.534], [6.41, 3.205, -4.534], [6.41, 0.001, -4.534], [3.205, 4.807, -3.399], [3.205, 1.602, -3.399], [6.409, 4.807, -3.399], [6.409, 1.602, -3.399], [4.807, 1.602, -2.266], [4.807, 4.807, -2.266], [1.602, 1.602, -2.266], [1.602, 4.807, -2.266], [4.807, 3.205, -1.133], [4.807, 0.0, -1.133], [1.602, 3.205, -1.133], [1.602, 0.0, -1.133], [0.0, 0.0, 0.0], [0.0, 3.205, 0.0], [3.205, 0.0, 0.0], [3.205, 3.205, 0.0], [0.0, 1.602, 1.133], [0.0, 4.807, 1.133], [3.205, 1.602, 1.133], [3.205, 4.807, 1.133], [1.602, 4.807, 2.266], [1.602, 1.602, 2.266], [4.807, 4.807, 2.266], [4.807, 1.602, 2.266], [1.602, 0.0, 3.399], [1.602, 3.205, 3.399], [4.807, 0.0, 3.399], [4.807, 3.205, 3.399], [3.204, 3.205, 4.534], [3.204, 0.0, 4.534], [0.0, 3.205, 4.534], [-0.0, 0.0, 4.534], [3.204, 4.806, 5.667], [3.204, 1.602, 5.667], [-0.001, 4.806, 5.667], [-0.001, 1.603, 5.667], [1.601, 4.808, 6.802], [4.805, 4.807, 6.803], [4.805, 1.602, 6.802], [1.601, 1.603, 6.802], [1.6, 3.204, 7.928], [4.805, -0.0, 7.929], [4.805, 3.204, 7.928], [1.6, 6.41, 7.929], [3.202, 0.002, 9.072], [6.406, 0.002, 9.072], [6.406, 3.207, 9.072], [3.202, 3.207, 9.072], [3.193, 1.602, 10.284], [3.193, 4.807, 10.284], [6.397, 1.602, 10.284], [6.397, 4.807, 10.284], [4.793, 3.206, 11.39], [4.793, 0.001, 11.39], [1.589, 3.206, 11.39], [1.589, 0.001, 11.39], [6.398, 4.801, 13.128], [3.193, 4.801, 13.128], [6.398, 1.597, 13.128], [3.193, 1.597, 13.128], [1.594, 6.402, 14.78], [1.594, 3.198, 14.78], [4.799, 6.402, 14.78], [4.799, 3.198, 14.78], [6.41, 1.598, 16.524], [6.41, 4.803, 16.524], [3.206, 1.598, 16.524], [3.206, 4.803, 16.524], [4.818, 3.206, 18.235], [4.818, 6.411, 18.235], [1.614, 3.206, 18.235], [1.614, 6.411, 18.235], [3.224, 4.813, 19.98], [3.224, 1.608, 19.98], [6.428, 4.813, 19.98], [6.428, 1.608, 19.98]]}, "structure_relaxed_in_r2scan": {"lattice_angstrom": [[6.409, 0.0, 0.0], [0.0, 6.409, 0.0], [0.332, -3.031, 34.717]], "species": ["Nb", "Nb", "Nb", "Nb", "Nb", "Nb", "Nb", "Nb", "P", "P", "P", "P", "B", "B", "B", "B", "P", "P", "P", "P", "B", "B", "B", "B", "P", "P", "P", "P", "B", "B", "B", "B", "P", "P", "P", "P", "B", "B", "B", "B", "P", "P", "P", "P", "B", "B", "B", "B", "P", "P", "P", "P", "B", "B", "B", "B", "P", "P", "P", "P", "B", "B", "B", "B", "P", "P", "P", "P", "B", "B", "B", "B", "P", "P", "P", "P", "B", "B", "B", "B", "P", "P", "P", "P", "Nb", "Nb", "Nb", "Nb", "Nb", "Nb", "Nb", "Nb", "Nb", "Nb", "Nb", "Nb", "Nb", "Nb", "Nb", "Nb", "Nb", "Nb", "Nb", "Nb", "Nb", "Nb", "Nb", "Nb"], "cartesian_positions_angstrom": [[1.607, 6.444, -13.132], [4.812, 6.444, -13.132], [1.607, 3.239, -13.132], [4.812, 3.239, -13.132], [3.201, 4.838, -11.47], [6.405, 4.838, -11.47], [3.201, 1.633, -11.47], [6.405, 1.633, -11.47], [1.605, 6.43, -10.288], [4.81, 6.43, -10.288], [1.605, 3.226, -10.288], [4.81, 3.226, -10.288], [0.002, 3.196, -9.095], [0.002, 6.401, -9.095], [3.206, 6.401, -9.095], [3.206, 3.196, -9.095], [6.411, 4.8, -7.952], [3.208, 1.595, -7.951], [0.002, 1.595, -7.951], [3.208, 4.8, -7.952], [4.809, 1.598, -6.811], [1.605, 1.598, -6.812], [4.809, 4.802, -6.811], [1.604, 4.802, -6.812], [1.604, -0.004, -5.675], [1.604, 3.201, -5.675], [4.808, -0.004, -5.674], [4.808, 3.201, -5.674], [3.205, 3.204, -4.537], [3.205, -0.001, -4.537], [6.41, 3.204, -4.537], [6.41, -0.001, -4.537], [3.205, 4.807, -3.399], [3.205, 1.602, -3.399], [6.409, 4.807, -3.399], [6.409, 1.602, -3.399], [4.807, 1.602, -2.266], [4.807, 4.807, -2.266], [1.602, 1.602, -2.266], [1.602, 4.807, -2.266], [4.807, 3.205, -1.133], [4.807, 0.0, -1.133], [1.602, 3.205, -1.133], [1.602, 0.0, -1.133], [0.0, 0.0, 0.0], [0.0, 3.205, 0.0], [3.205, 0.0, 0.0], [3.205, 3.205, 0.0], [0.0, 1.602, 1.133], [0.0, 4.807, 1.133], [3.205, 1.602, 1.133], [3.205, 4.807, 1.133], [1.602, 4.807, 2.266], [1.602, 1.602, 2.266], [4.807, 4.807, 2.266], [4.807, 1.602, 2.266], [1.602, 0.0, 3.399], [1.602, 3.205, 3.399], [4.807, 0.0, 3.399], [4.807, 3.205, 3.399], [3.202, 3.2, 4.538], [3.202, -0.004, 4.538], [-0.003, 3.2, 4.538], [-0.003, -0.004, 4.538], [3.194, 4.8, 5.675], [3.194, 1.596, 5.676], [-0.011, 4.8, 5.676], [-0.011, 1.596, 5.677], [1.589, 4.797, 6.813], [4.792, 4.797, 6.813], [4.792, 1.592, 6.814], [1.589, 1.592, 6.814], [1.581, 3.192, 7.953], [4.786, -0.013, 7.954], [4.786, 3.192, 7.954], [1.581, 6.396, 7.953], [3.179, -0.016, 9.097], [6.384, -0.016, 9.097], [6.384, 3.188, 9.097], [3.179, 3.188, 9.097], [3.163, 1.581, 10.291], [3.163, 4.785, 10.29], [6.368, 1.581, 10.291], [6.368, 4.785, 10.291], [4.766, 3.174, 11.466], [4.766, -0.031, 11.466], [1.562, 3.174, 11.466], [1.562, -0.031, 11.466], [6.326, 4.76, 13.136], [3.121, 4.76, 13.136], [6.326, 1.555, 13.136], [3.121, 1.555, 13.136], [1.482, 6.354, 14.787], [1.482, 3.15, 14.787], [4.687, 6.354, 14.786], [4.687, 3.15, 14.787], [6.396, 1.61, 16.507], [6.396, 4.815, 16.507], [3.191, 1.61, 16.507], [3.191, 4.815, 16.507], [4.998, 3.342, 18.212], [4.998, 6.547, 18.212], [1.794, 3.342, 18.212], [1.794, 6.547, 18.212], [3.526, 5.013, 19.938], [3.526, 1.808, 19.938], [6.73, 5.013, 19.938], [6.73, 1.808, 19.938]]}}, {"contact_face": "(310)", "contact_strains_percent": [2.3, -3.0], "area_angstrom2": 51.3, "formula": "B44Nb36P50", "electron_barrier_eV": 1.11, "hole_barrier_eV": 0.84, "interface_energy_J_per_m2": 0.34, "rough_electron_barriers_at_the_semiconductors_upper_and_lower_faces_from_the_field_in_its_middle_eV": [0.93, 1.28], "k_mesh": [4, 4, 1], "largest_force_eV_per_angstrom": 0.156, "relaxation_settled": true, "thickest_mixed_layer_angstrom": 2.2, "contact_atoms": 36, "contact_atoms_over_3.6_angstrom_from_the_semiconductors": 17, "structure_from_the_learned_potential": {"lattice_angstrom": [[3.205, 6.409, 0.0], [-6.409, 3.205, 0.0], [0.34, 3.368, 34.441]], "species": ["Nb", "Nb", "Nb", "Nb", "Nb", "Nb", "Nb", "Nb", "Nb", "P", "Nb", "Nb", "P", "Nb", "Nb", "P", "P", "P", "B", "B", "B", "B", "P", "P", "P", "P", "P", "B", "B", "B", "B", "B", "P", "P", "P", "P", "P", "B", "B", "B", "B", "B", "P", "P", "P", "P", "P", "B", "B", "B", "B", "B", "P", "P", "P", "P", "P", "B", "B", "B", "B", "B", "P", "P", "P", "P", "P", "B", "B", "B", "B", "B", "P", "P", "P", "P", "P", "B", "B", "B", "B", "B", "P", "P", "P", "P", "P", "B", "B", "B", "B", "B", "P", "P", "P", "P", "P", "B", "B", "B", "B", "B", "P", "P", "P", "P", "Nb", "Nb", "P", "Nb", "Nb", "Nb", "Nb", "Nb", "Nb", "Nb", "Nb", "Nb", "Nb", "Nb", "Nb", "Nb", "Nb", "Nb", "Nb", "Nb", "Nb", "Nb", "Nb", "Nb"], "cartesian_positions_angstrom": [[-2.797, 4.401, -14.822], [0.394, 5.553, -14.799], [-6.018, 3.339, -14.739], [-0.404, 3.099, -13.84], [-3.804, 2.03, -13.782], [-3.886, 7.31, -13.708], [1.674, 7.191, -12.717], [-1.73, 6.059, -12.7], [-4.666, 4.654, -12.429], [-2.182, 3.568, -12.236], [0.391, 4.837, -11.545], [-2.863, 8.655, -11.537], [-4.133, 6.528, -10.878], [-3.227, 1.9, -10.728], [-0.158, 2.385, -10.296], [-1.534, 6.386, -10.218], [1.673, 6.557, -10.177], [-4.814, 3.688, -9.998], [-3.131, 6.398, -9.12], [0.043, 6.446, -9.042], [-3.202, 9.594, -8.969], [-3.205, 3.264, -8.946], [0.003, 4.73, -8.083], [-3.204, 7.961, -7.946], [-3.176, 4.85, -7.924], [-3.208, 1.635, -7.879], [-0.022, 1.599, -7.887], [1.582, 4.782, -6.851], [-1.56, 4.817, -6.831], [-1.622, 8.002, -6.788], [-4.802, 4.825, -6.796], [-1.603, 1.614, -6.766], [-4.807, 3.21, -5.668], [1.598, 3.211, -5.671], [1.59, 6.391, -5.682], [-1.595, 3.223, -5.665], [-1.585, 6.4, -5.667], [0.005, 6.405, -4.529], [-3.204, 3.209, -4.532], [-3.202, 6.408, -4.538], [-0.006, -0.002, -4.541], [0.003, 3.209, -4.53], [-3.205, 1.602, -3.399], [-3.205, 4.807, -3.399], [-3.205, 8.012, -3.399], [0.0, 1.602, -3.399], [0.0, 4.807, -3.399], [1.602, 4.807, -2.266], [-1.602, 1.602, -2.266], [-1.602, 4.807, -2.266], [-1.602, 8.012, -2.266], [-4.807, 4.807, -2.266], [1.602, 6.409, -1.133], [-1.602, 3.205, -1.133], [-1.602, 6.409, -1.133], [-4.807, 3.205, -1.133], [1.602, 3.205, -1.133], [-3.205, 6.409, 0.0], [0.0, 0.0, 0.0], [0.0, 3.205, 0.0], [0.0, 6.409, 0.0], [-3.205, 3.205, 0.0], [-3.205, 8.012, 1.133], [0.0, 1.602, 1.133], [0.0, 4.807, 1.133], [-3.205, 1.602, 1.133], [-3.205, 4.807, 1.133], [-1.602, 4.807, 2.266], [-1.602, 8.012, 2.266], [-4.807, 4.807, 2.266], [1.602, 4.807, 2.266], [-1.602, 1.602, 2.266], [-1.602, 6.409, 3.399], [-4.807, 3.205, 3.399], [1.602, 3.205, 3.399], [1.602, 6.409, 3.399], [-1.602, 3.205, 3.399], [-0.003, 3.196, 4.539], [0.002, 6.416, 4.536], [-3.215, 3.197, 4.535], [-3.2, 6.413, 4.525], [0.007, 0.002, 4.536], [0.004, 4.808, 5.65], [-3.198, 1.607, 5.702], [-3.243, 4.806, 5.642], [-3.159, 8.014, 5.661], [-0.025, 1.587, 5.7], [1.661, 4.814, 6.731], [-1.653, 4.809, 6.726], [-4.834, 4.819, 6.818], [-1.565, 8.001, 6.869], [-1.624, 1.587, 6.881], [1.586, 3.245, 7.894], [-1.613, 6.323, 7.934], [1.581, 6.331, 7.959], [-1.593, 3.267, 7.957], [-4.772, 3.232, 8.022], [0.035, 3.848, 8.854], [-0.032, 5.705, 8.963], [-3.252, 6.381, 9.005], [-0.022, 0.007, 9.106], [-3.118, 3.334, 9.148], [-3.138, 7.957, 10.094], [-3.288, 4.982, 10.455], [-0.225, 1.28, 10.58], [-0.182, 6.47, 10.734], [-1.089, 3.754, 10.798], [-4.206, 2.658, 11.0], [2.054, 4.675, 11.868], [-2.132, 6.649, 12.185], [-5.169, 5.567, 12.177], [-2.021, 1.337, 12.243], [-3.002, 4.191, 13.192], [0.132, 5.29, 13.203], [-6.21, 3.164, 13.235], [-0.764, 2.884, 14.291], [-0.805, 8.214, 14.319], [-3.983, 7.137, 14.404], [1.452, 6.852, 15.357], [-4.945, 4.702, 15.373], [-1.766, 5.755, 15.359], [-2.729, 8.688, 16.453], [-2.717, 3.328, 16.422], [0.477, 4.405, 16.429], [-0.47, 7.322, 17.502], [-0.497, 1.993, 17.52], [-3.696, 6.23, 17.536], [1.774, 5.945, 18.576], [-4.714, 3.799, 18.57], [-1.434, 4.882, 18.541]]}, "structure_relaxed_in_r2scan": {"lattice_angstrom": [[3.205, 6.409, 0.0], [-6.409, 3.205, 0.0], [0.333, 3.435, 34.314]], "species": ["Nb", "Nb", "Nb", "Nb", "Nb", "Nb", "Nb", "Nb", "Nb", "P", "Nb", "Nb", "P", "Nb", "Nb", "P", "P", "P", "B", "B", "B", "B", "P", "P", "P", "P", "P", "B", "B", "B", "B", "B", "P", "P", "P", "P", "P", "B", "B", "B", "B", "B", "P", "P", "P", "P", "P", "B", "B", "B", "B", "B", "P", "P", "P", "P", "P", "B", "B", "B", "B", "B", "P", "P", "P", "P", "P", "B", "B", "B", "B", "B", "P", "P", "P", "P", "P", "B", "B", "B", "B", "B", "P", "P", "P", "P", "P", "B", "B", "B", "B", "B", "P", "P", "P", "P", "P", "B", "B", "B", "B", "B", "P", "P", "P", "P", "Nb", "Nb", "P", "Nb", "Nb", "Nb", "Nb", "Nb", "Nb", "Nb", "Nb", "Nb", "Nb", "Nb", "Nb", "Nb", "Nb", "Nb", "Nb", "Nb", "Nb", "Nb", "Nb", "Nb"], "cartesian_positions_angstrom": [[-2.769, 4.337, -14.825], [0.474, 5.457, -14.839], [-5.929, 3.32, -14.75], [-0.373, 3.039, -13.793], [-3.785, 1.944, -13.774], [-3.726, 7.245, -13.879], [1.843, 7.175, -12.718], [-1.546, 5.904, -12.754], [-4.684, 4.753, -12.277], [-2.351, 3.499, -12.306], [0.78, 4.824, -11.764], [-2.876, 7.977, -11.322], [-4.662, 6.27, -10.278], [-3.241, 1.625, -10.785], [-0.747, 3.25, -10.073], [-1.479, 5.937, -10.17], [1.788, 6.473, -10.181], [-4.771, 3.435, -10.098], [-3.151, 6.372, -9.054], [0.078, 6.422, -9.004], [-3.133, 9.601, -8.961], [-3.11, 3.224, -9.019], [-0.009, 4.778, -7.988], [-3.182, 7.971, -7.911], [-3.174, 4.794, -7.91], [-3.206, 1.638, -7.889], [-0.045, 1.663, -7.984], [1.591, 4.777, -6.82], [-1.58, 4.829, -6.788], [-1.606, 7.994, -6.774], [-4.823, 4.831, -6.829], [-1.595, 1.6, -6.789], [-4.821, 3.214, -5.679], [1.604, 3.202, -5.67], [1.594, 6.397, -5.679], [-1.6, 3.21, -5.666], [-1.596, 6.407, -5.641], [0.004, 6.404, -4.526], [-3.21, 3.213, -4.54], [-3.208, 6.409, -4.527], [-0.009, -0.002, -4.538], [0.001, 3.205, -4.534], [-3.205, 1.602, -3.399], [-3.205, 4.807, -3.399], [-3.205, 8.012, -3.399], [0.0, 1.602, -3.399], [0.0, 4.807, -3.399], [1.602, 4.807, -2.266], [-1.602, 1.602, -2.266], [-1.602, 4.807, -2.266], [-1.602, 8.012, -2.266], [-4.807, 4.807, -2.266], [1.602, 6.409, -1.133], [-1.602, 3.205, -1.133], [-1.602, 6.409, -1.133], [-4.807, 3.205, -1.133], [1.602, 3.205, -1.133], [-3.205, 6.409, 0.0], [0.0, 0.0, 0.0], [0.0, 3.205, 0.0], [0.0, 6.409, 0.0], [-3.205, 3.205, 0.0], [-3.205, 8.012, 1.133], [0.0, 1.602, 1.133], [0.0, 4.807, 1.133], [-3.205, 1.602, 1.133], [-3.205, 4.807, 1.133], [-1.602, 4.807, 2.266], [-1.602, 8.012, 2.266], [-4.807, 4.807, 2.266], [1.602, 4.807, 2.266], [-1.602, 1.602, 2.266], [-1.602, 6.409, 3.399], [-4.807, 3.205, 3.399], [1.602, 3.205, 3.399], [1.602, 6.409, 3.399], [-1.602, 3.205, 3.399], [-0.004, 3.2, 4.539], [0.003, 6.42, 4.538], [-3.212, 3.204, 4.531], [-3.201, 6.411, 4.521], [0.005, -0.002, 4.534], [0.002, 4.811, 5.647], [-3.195, 1.615, 5.698], [-3.238, 4.809, 5.642], [-3.156, 8.01, 5.656], [-0.024, 1.588, 5.69], [1.659, 4.816, 6.727], [-1.647, 4.804, 6.723], [-4.838, 4.825, 6.804], [-1.563, 7.998, 6.86], [-1.619, 1.581, 6.878], [1.585, 3.253, 7.889], [-1.596, 6.319, 7.928], [1.593, 6.322, 7.967], [-1.595, 3.271, 7.945], [-4.776, 3.244, 7.987], [0.026, 3.843, 8.859], [-0.017, 5.694, 8.984], [-3.236, 6.363, 8.984], [-0.002, 0.018, 9.103], [-3.141, 3.311, 9.111], [-3.128, 7.942, 10.069], [-3.242, 5.048, 10.485], [-0.166, 1.264, 10.602], [-0.153, 6.514, 10.737], [-0.995, 3.903, 10.875], [-4.219, 2.773, 10.962], [2.073, 4.723, 11.838], [-2.091, 6.758, 12.207], [-5.113, 5.621, 12.186], [-1.998, 1.438, 12.22], [-2.946, 4.27, 13.199], [0.177, 5.362, 13.193], [-6.157, 3.242, 13.211], [-0.748, 2.95, 14.271], [-0.786, 8.286, 14.283], [-3.945, 7.194, 14.342], [1.448, 6.917, 15.291], [-4.922, 4.776, 15.326], [-1.735, 5.819, 15.338], [-2.689, 8.721, 16.358], [-2.71, 3.369, 16.335], [0.489, 4.435, 16.376], [-0.438, 7.315, 17.39], [-0.462, 1.978, 17.412], [-3.662, 6.251, 17.458], [1.776, 5.935, 18.432], [-4.634, 3.802, 18.427], [-1.39, 4.877, 18.45]]}}], "notes_on_the_results": {"notes": ["in cells 1 and 2 the two interfaces together are rich in the semiconductor's anions, as the search could choose among a face's endings and add atoms; a real contact with fewer to draw on could have another barrier", "in 1 of its 2 cells the two crystals have mixed, so the interface isn't abrupt: the barrier there is that of the mixed layer found, and not of the contact's own crystal and face, and the interface energy includes the heat of that reaction, as far as this thin cell and short search let it go", "the search could add or remove atoms at the chemical potentials given, as if from a reservoir, and the interface energy includes what that gained; had the two crystals been their only source, with pure elements left over, the same cells would give 0.76 J/m², or less if those elements reacted in turn"]}, "run_times": ["structure search with the learned potential PET-MAD, 4 runs (108 to 163 atoms): 515 to 954 s each on 16 vCPUs (AMD EPYC).", "r²SCAN relaxation in our DFT code, 2 runs (108 to 130 atoms): 78 to 189 s each on 16 vCPUs (AMD EPYC, Intel Xeon).", "r²SCAN single point in our DFT code (108 atoms): 249 s on 16 vCPUs (Intel Xeon).", "r²SCAN single point in our DFT code (130 atoms): 85 s on 16 vCPUs (AMD EPYC)."]}